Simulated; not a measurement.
{"formula": "La3SbTe2", "space_group": "C2/c", "property": "Mössbauer parameters", "of": {"nucleus": "121Sb"}, "method": {"name": "r²SCAN+rVV10", "program": "dft", "known_error": "In our tests its isomer shifts missed 16 measured ones by 0.5 mm/s on average, and its quadrupole couplings missed 83 measured ones of various elements, three of them Sb's, by 10% in the median."}, "notes": ["The parameters are for atoms at rest. Velocities are for the γ ray of 37.13 keV. The coupling is eQVzz, for the ground level's tabulated quadrupole moment Q of −543 mb (Stone, IAEA, INDC(NDS)-0833, 2021).", "The isomer shift is against InSb, from the density at the nucleus by a straight line that is fitted to the measured shifts of 16 sites. In our tests that line put InSb itself at +0.47 mm/s, and not at zero. How well it ranks similar crystals hasn't been tested.", "Spin–orbit coupling is left out, which can move the gradients at and beside Sb and Te. In our tests it moved some heavy elements' by next to nothing, and Bi's in Bi₂Se₃ by over half."], "caution": "Some of these results are doubtful; see the notes after them.", "structure": {"cell": {"a": 7.944, "b": 13.733, "c": 7.954, "beta": 109.42}, "sites": [["La", "4c", 0.25, 0.25, 0], ["La", "8f", 0.2424, 0.081, 0.4991], ["Sb", "4e", 0, 0.915, 0.25], ["Te", "4e", 0, 0.2517, 0.25], ["Te", "4e", 0, 0.5831, 0.25]], "relaxed_in": "r²SCAN+rVV10", "starting_structure": "a calculated one from the Alexandria database"}, "values": {"sites": {"Sb": {"isomer_shift_mm_per_s": 1.21, "quadrupole_coupling_mm_per_s": 0.57, "Vzz_1e21_V_per_m2": -1.29, "asymmetry": 0.13, "Vzz_axis": "at 16° to its shortest bond (to La)"}}}, "ground_state": {"method": "r²SCAN+rVV10", "program": "dft", "energy_above_hull_meV_per_atom": 0, "magnetic_order": "none"}, "notes_on_the_results": {"notes": ["At Sb, a coarser mesh of k-points changes the quadrupole coupling by 0.05 mm/s.", "By Löwdin's projections, Sb's valence shell holds 1.52 s and 3.88 p electrons, of which the p orbital along the axis of Vzz holds 1.29 electrons, and the two across it 1.29 each on average. These counts move charge from anions to cations, so they compare only between sites with like neighbours, and to about 0.03 electron. In our tests an imbalance of under 0.2 electron followed the gradient poorly. In a few test crystals an s electron was worth about −19 mm/s of shift, and a p electron +1."]}, "run_times": {"this_property": ["r²SCAN+rVV10 single point with electric field gradients, 2 runs (12 atoms): 22 s (240 k-points) and 40 s (8×8×8 k-mesh) on 16 vCPUs (AMD EPYC).", "r²SCAN+rVV10 single point (12 atoms, 240 k-points): 36 s on 16 vCPUs (AMD EPYC).", "Together these used 26 vCPU-minutes."]}}